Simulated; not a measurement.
{"formula": "MgZn2O3", "space_group": "Immm", "property": "band gap", "method": {"name": "HSE06, without phonons or spin–orbit coupling, but for the values that name the coupling", "program": "dft", "known_error": "In our tests on 31 oxides and halides of Zn, Cd, Ga, In, Ge, Sn or Sb, HSE06's gap was nearly always narrower than the measured one, by 0.55 eV on average."}, "notes": ["HSE06's band edges were sought on its k-mesh, at points where the ground state's bands lie at or near their edges, and where its own levels pointed to a narrower gap. So a place that symmetry doesn't fix is usually taken from those bands, and is only rough.", "Coordinates of k are in the reciprocal axes of the conventional cell."], "caution": "The crystal's structure or ground state is in some doubt; see the notes after the results.", "structure": {"cell": {"a": 3.007, "b": 4.246, "c": 9.005}, "sites": [["Mg", "2a", 0, 0, 0], ["Zn", "4i", 0, 0, 0.3324], ["O", "2d", 0.5, 0, 0.5], ["O", "4j", 0.5, 0, 0.1633]], "relaxed_in": "r²SCAN", "starting_structure": "a calculated one from the Alexandria database"}, "values": {"band_gap_eV": 3.55, "gap_type": "indirect", "valence_top_at": "near k = (0, 0.57, 0)", "conduction_bottom_at": "Γ", "least_direct_gap_eV": 4.31, "least_direct_gap_at": "Γ", "band_gap_with_spin_orbit_eV": 3.55}, "measured": ["Measured on MgZn2O3 (alloy, P63mc): band gap 3.99 eV (film, optical transmission)."], "ground_state": {"method": "r²SCAN", "program": "dft", "energy_above_hull_meV_per_atom": 65, "band_gap_eV": 2.41, "magnetic_order": "none"}, "notes_on_the_results": {"notes": ["Spin–orbit coupling doesn't change the gap in r²SCAN on this structure, and so is taken not to change HSE06's.", "The remaining notes are on the crystal's structure and ground state.", "Another structure of this formula, one from Alexandria in space group Cc, lies 18 meV per atom below the crystal."]}, "run_times": {"this_property": ["HSE06 single point with band energies (6 atoms, 144 k-points, bands at 6 k-points): 11 s on 16 vCPUs (AMD EPYC).", "r²SCAN+SOC single point with band energies (6 atoms, 144 k-points, with a search for the band edges over many further k-points): 6 s on 16 vCPUs (AMD EPYC).", "Together these used 4.5 vCPU-minutes.", "Of these, the runs added for a study of the band edges with spin–orbit coupling (methods run: r²SCAN+SOC) used 96 vCPU-seconds.", "A calculation may also rest on runs that weren't added for it."]}}